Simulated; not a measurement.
{"formula": "Gd2NiRhB2N2", "space_group": "P-4m2", "property": "magnetic ground state among collinear orders", "method": {"name": "r²SCAN", "program": "dft", "known_error": "On compounds whose moments are Gd's in our tests, it told rightly whether a magnet has a net moment or is an antiferromagnet in 74 of 88, and gave a net moment to 14 of the 68 antiferromagnets. Its competing phases and elements may have used any of our builds. Put on one zero, their energies agreed within 0.13 meV per atom in nine of ten, but about one magnetic run in fifty ended in another state."}, "notes": ["The moments are spins alone, and a site's is that within a sphere whose radius is about 0.4 of its atom's shortest bond.", "r²SCAN can choose the wrong magnetic order in a metal."], "caution": "Some of these results are doubtful; see the notes after them.", "structure": {"cell": {"a": 3.598, "c": 7.549}, "sites": [["Gd", "2g", 0, 0.5, 0.3344], ["Ni", "1a", 0, 0, 0], ["Rh", "1b", 0.5, 0.5, 0], ["B", "2g", 0, 0.5, 0.8433], ["N", "2g", 0, 0.5, 0.648]], "relaxed_in": "r²SCAN", "starting_structure": "a calculated one from the Open Quantum Materials Database"}, "values": {"magnetic_order": "antiferromagnetic", "kind_of_order_is_decided_in_this_method": true, "net_moment_μB_per_formula_unit": 0.0, "site_moments_μB": {"Gd": [6.89, -6.89]}, "list_of_orders": [{"order": "the ground state's order (spins opposed in all of the Gd–Gd pairs at 3.57 Å, none at 3.60 Å, none at 5.09 Å and none at 5.66 Å)", "energy_meV_per_magnetic_atom": -7.0}, {"order": "spins opposed in half of the Gd–Gd pairs at 3.57 Å, half at 3.60 Å, all at 5.09 Å and half at 5.66 Å", "energy_meV_per_magnetic_atom": -4.8}, {"order": "spins opposed in all of the Gd–Gd pairs at 3.57 Å, none at 3.60 Å, none at 5.09 Å and all at 5.66 Å", "energy_meV_per_magnetic_atom": -4.0}, {"order": "spins opposed in none of the Gd–Gd pairs at 3.57 Å, none at 3.60 Å, none at 5.09 Å and all at 5.66 Å", "energy_meV_per_magnetic_atom": -3.4}, {"order": "parallel spins", "energy_meV_per_magnetic_atom": 0}]}, "ground_state": {"method": "r²SCAN", "program": "dft", "energy_above_hull_meV_per_atom": 0}, "notes_on_the_results": {"notes": ["By their coarse meshes of k-points, the list's energies can be several meV off.", "Spins are opposed in all of the Gd–Gd pairs at 3.57 Å and in none at 3.60 Å. The spins form (001) layers 2.5 to 5.0 Å apart, two up and two down. The pairs that N bridges at over 140° are Gd–N–Gd at 5.09 Å (174°), all parallel.", "This is the lowest state found from seven collinear starts. The list's distances and energies, per Gd, are from rougher runs with fewer k-points, on the structure relaxed from parallel spins. With the two compared states relaxed and with the full k-points, this state lies 6.7 meV per Gd below parallel spins. The list leaves out further states, from +0.6 up."]}}